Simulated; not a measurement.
{"formula": "SrBiMn2O6", "space_group": "Cm", "property": "Bader charges", "method": {"name": "r²SCAN+U (U = 1.7 eV on Mn), with Bader's analysis of the density", "program": "our DFT code", "known_error": "In our tests on over 100 crystals, our DFT code's and VASP's mean charges of an element differed by 0.01 e in the median, and by about 0.3 e at most, in perchlorates, where our DFT code's match a calculation with all the electrons."}, "notes": ["A Bader charge is not an oxidation state: in a salt it's usually smaller, and in an alloy it also counts how the atoms share the space.", "Our own script averages the atoms' charges, and gives any maximum of the density on a bond between two like atoms of a non-metal or metalloid to those atoms.", "Electrons between the atoms, as in an electride, count as an atom's unless the density has a maximum there.", "The values leave out spin–orbit coupling.", "The remaining notes are on the crystal's structure and ground state.", "r²SCAN+U can choose the wrong magnetic order, or give one to a crystal that really has none."], "caution": "The crystal's structure or ground state is in some doubt; see the notes after the results.", "structure": {"cell": {"a": 7.772, "b": 7.717, "c": 5.488, "beta": 134.58}, "sites": [["Sr", "2a", 0, 0, 0], ["Bi", "2a", 0.4357, 0, 0.9473], ["Mn", "4b", 0.0086, 0.2541, 0.5051], ["O", "2a", 0.0192, 0, 0.5377], ["O", "2a", 0.542, 0, 0.5016], ["O", "4b", 0.2732, 0.2174, 0.5254], ["O", "4b", 0.2748, 0.2388, 0.0106]], "relaxed_in": "r²SCAN+U (U = 1.7 eV on Mn)", "starting_structure": "a calculated one from the Alexandria database"}, "values": {"mean_charges_e": {"Sr": 1.63, "Bi": 1.94, "Mn": 1.91, "O": -1.23}, "mean_basin_volumes_Å3": {"Sr": 15.2, "Bi": 17.4, "Mn": 7.0, "O": 11.8}}, "ground_state": {"method": "r²SCAN+U", "program": "our DFT code", "energy_above_hull_meV_per_atom": 10, "magnetic_order": "ferromagnetic"}, "notes_on_the_results": {"notes": ["The remaining notes are on the crystal's structure and ground state.", "The crystal comes out as a metal with its U, which suits insulators: a U favours moments, and an order of charges or orbitals that would open a gap can be missed."]}, "run_times": {"this_property": ["Our DFT code, r²SCAN+U single point with Bader charges (10 atoms, 810 k-points, spin-polarised): 1.9 min on 16 vCPUs (Intel Xeon)."]}}